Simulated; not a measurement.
{"formula": "La3S4", "space_group": "I-43d", "property": "relaxed structure and ground state", "method": {"name": "r²SCAN+D4", "program": "dft", "in_general": "The crystal is relaxed with density functional theory in a plane-wave PAW code, using r²SCAN+D4, with spin. That is r²SCAN, a meta-GGA functional, with the D4 correction for dispersion forces. DFT starts from a learned potential's guess (PET-MAD or PET-OMat) where that lies near the starting structure, and from the starting structure too where the guess goes far. A few collinear magnetic orders are tried wherever a moment survives, and the relaxation keeps the starting symmetry unless such an order lowers it. All this is at 0 K, for perfectly ordered crystals, without zero-point energy, spin–orbit coupling or a Hubbard U. D4 adds an attraction between pairs of atoms, whose strength goes by their elements, their numbers of neighbours and their estimated charges, and a term for triples. For many elements the pairs' strength can change abruptly with the number of neighbours, which put steps of up to 40 meV per atom in the energies of their measured crystals as we scaled the cells. Such steps turned up with Be, Na, Mg, K, Ca, Cr, Mn, Fe, Co, Ni, Rb, Sr, Tc, Ru, Pd, In, Sn, Cs, Ba, Eu, Re, Os, Tl and Pb, though seldom with some of them. Smaller ones, of up to about 7 meV per atom, also turned up with some of the other elements, most often Mo and W."}, "structure": {"cell": {"a": 8.726}, "sites": [["La", "12a", 0.375, 0, 0.25], ["S", "16c", 0.0751, 0.0751, 0.0751]], "relaxed_in": "r²SCAN+D4", "starting_structure": "a measured one from the Crystallography Open Database", "before_relaxation": {"space_group": "I-43d", "cell": {"a": 8.73}, "sites": [["La", "12a", 0.375, 0, 0.25], ["S", "16c", 0.075, 0.075, 0.075]]}}, "values": {"volume_Å3_per_atom": 23.73, "density_g_per_cm3": 5.45, "formation_energy_eV_per_atom": -2.506, "band_gap_eV": 0.0, "magnetic_order": "none"}, "measured": ["Measured at an unlisted temperature: a = 8.730 Å (Bulletin de la Societe Chimique de France, page 30, 1969; COD 1539565). The relaxed volume is 0.1% smaller. In the measured cell, the relaxed fractional coordinates put every atom within 0.01 Å of its measured place."], "notes_on_the_results": {"notes": ["Relaxed La₃S₄: space group I-43d, 14 atoms in the primitive cell, 23.73 Å³ per atom, 5.45 g/cm³", "Neighbours: La has 8 S (4 at 2.94 and 4 at 3.10 Å). S has 6 La (3 at 2.94 and 3 at 3.10 Å).", "Formation energy: −2.506 eV per atom, from double hcp La (space group P6_3/mmc) and orthorhombic S₈ (space group Fddd).", "Magnetism: no moments. No lower state came from starting with parallel or opposed spins.", "Band gap (r²SCAN+D4): none, so it is a metal. The density of states at the Fermi level, averaged over about 0.1 eV, is 0.92 per eV per atom."]}, "run_times": {"this_calculation": ["r²SCAN+D4 single point, 9 runs (14 atoms): from 9 s (5×5×5 k-mesh, light settings) to 31 s (7×7×7 k-mesh) on 4 vCPUs, summing to 2.6 min.", "r²SCAN+D4 single point, 3 runs (spin-polarised, light settings): from 8 s (14 atoms, 5×5×5 k-mesh) to 31 s (28 atoms, 54 k-points) on 16 vCPUs, summing to 60 s.", "r²SCAN+D4 relaxation (14 atoms, 5×5×5 k-mesh, 4 steps): 7 s on 16 vCPUs (AMD EPYC).", "r²SCAN+D4 single point with band energies (14 atoms, 6×6×6 k-mesh, bands at 47 k-points): 8 s on 16 vCPUs (AMD EPYC).", "Together these used 30 vCPU-minutes."]}}